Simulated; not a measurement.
{"formula": "LiRuTeO6", "space_group": "P4_2nm", "property": "effective masses", "method": {"name": "r²SCAN without spin–orbit coupling or phonons, as the bare bands' conductivity masses, averaged over each edge's carriers at 300 K", "program": "The DFT code and BoltzTraP2 26.3.1", "known_error": "We have no test on magnets or on bands as narrow as its holes', whose masses depend strongly on the functional, and whose real carriers often hop as small polarons."}, "notes": ["A carrier's mass is the harmonic mean over directions.", "The distance to the next band is the least at one k-point, among the states within 0.1 eV of the edge.", "Spin–orbit coupling on its heavy atoms can change the masses markedly.", "The moments are held in their order, which a real crystal may have lost at 300 K. Another order, even of nearly the same energy, can halve or double a heavy mass.", "The remaining notes are on the crystal's structure and ground state.", "The magnetic orders were compared without spin–orbit coupling, which is strong on Ru, and can change which is lowest.", "r²SCAN can choose the wrong magnetic order, or give one to a crystal that really has none."], "caution": "Some of these results are doubtful; see the notes after them.", "values": {"electron_mass_mₑ": 1.6, "electron_masses_by_direction_mₑ": {"in the ab plane": 1.3, "along c": 3.0}, "electron_density_of_states_mass_mₑ": 1.7, "effective_density_of_conduction_states_at_300_K_per_cm3": 5.5e+19, "distance_to_the_next_conduction_band_of_its_spin_eV": 0.21, "hole_mass_mₑ": 5.1, "hole_masses_by_direction_mₑ": {"in the ab plane": 6.1, "along c": 3.8}, "hole_density_of_states_mass_mₑ": 9.2, "effective_density_of_valence_states_at_300_K_per_cm3": 7e+20, "distance_to_the_next_valence_band_of_its_spin_eV": 0.05}, "structure": {"cell": {"a": 4.628, "c": 8.897}, "sites": [["Li", "2a", 0, 0, 0], ["Ru", "2a", 0, 0, 0.3275], ["Te", "2a", 0, 0, 0.6689], ["O", "4c", 0.1871, 0.1871, 0.4991], ["O", "4c", 0.2036, 0.2036, 0.1717], ["O", "4c", 0.1995, 0.1995, 0.8259]], "relaxed_in": "r²SCAN", "starting_structure": "a calculated one from the Alexandria database"}, "ground_state": {"method": "r²SCAN", "program": "dft", "energy_above_hull_meV_per_atom": 2, "magnetic_order": "antiferromagnetic"}, "notes_on_the_results": {"notes": ["The gap of these bands, 0.55 eV, is well under HSE06's, 1.81, but HSE06 can overstate the gaps of such compounds, so either may be the nearer.", "The real crystal may be a metal, without these band edges.", "The magnetic cell is twice as large as the crystal's primitive cell. That folds the bands, so the next band can be the same one, brought from another wavevector.", "The remaining notes are on the crystal's structure and ground state.", "Without a U, the gap in r²SCAN of a compound with moments on an open d shell can be several times too narrow."]}, "run_times": {"this_property": ["r²SCAN single point with band energies, 7 runs (36 atoms, 128 k-points, spin-polarised): from 41 s (bands at 2 k-points) to 7.9 min (bands at 320 k-points) on 16 vCPUs (Intel Xeon), summing to 22 min.", "BoltzTraP2, band interpolation and Boltzmann transport (36 atoms, 14 bands, 199 irreducible k-points): 9 s on 4 vCPUs (AMD EPYC).", "Together these used 5.8 vCPU-hours."]}}